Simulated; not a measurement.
{"material": "amorphous SiO₂/largely crystalline HfO₂ with an oxide layer of 50% Cs and 50% Gd", "family": "dipole layers between amorphous silica and largely crystalline hafnia", "design": {"dopant": "Gd", "codopant": "Cs", "share": 50}, "added_cations_1e14_per_cm2": {"Cs": 3.63, "Gd": 3.63}, "method": "Learned potentials made this structure. NEP89 quenched the two films, and PET-MAD relaxed them, and then, with every mass set to 25 u, melted the middle of the stack at 5000 K, held it at 3200 K for 4.5 ps, cooled it to 1400 K in 9 ps and then to 100 K, and relaxed it. r²SCAN in VASP at 420 eV (PAW, Γ point, dipole correction) then relaxed it for up to 12 steps, towards 0.12 eV/Å. Atoms tagged 0 stayed where the potentials put them, and those tagged 2 moved as one body. A threshold shift is the vacuum step of a blank, which is the same stack with a layer of HfO₂, less this stack's. The learned potential is poor for open 4f shells, so it melted Y in place of Gd, and only the DFT relaxation tells the two apart. There Gd is trivalent, with its 4f electrons held in the core, so their levels are left out of the gap. Our DFT code has no PAW file of Eu, Gd or Yb with 4f in the core, so VASP calculated these cells. The undoped ones are our DFT code's.", "check_against_measurements": "This method missed its check: for six elements, differences between mean shifts were 0.32 V off, where 0.25 was allowed and predicting no change gives 0.44. That supports a large change's direction, and not its size. The other quantities are unchecked. No measured shift was compared for Cs. Measured with Gd alone, in other stacks: about −0.35 V from a cap of unknown dose, though +0.11 V without the gate's silicon overlayer (Caraveo-Frescas et al., Applied Physics Letters, 2012).", "limits": "There is no silicon channel, gate metal or fixed charge, and the layer was put at the interface by hand. The potentials have no explicit long-range electrostatics. PET-MAD's energies favour large dipoles more than r²SCAN's do, so it probably exaggerates differences between layers. The slab's free faces can set its gap. The melt's height is fixed by an assumed volume for each oxide, which the added thickness mostly repeats.", "note": "This is one small glass. Its step scatters from glass to glass by 0.6 to 1.2 V, depending on the layer, so only the mean of many is a prediction. A state's shares are of its weight inside VASP's PAW spheres, and another division would give other shares.", "zero_of_the_shifts": "The blank only adds HfO₂ to HfO₂, which should shift nothing, yet its vacuum step lies 0.26 ± 0.05 V from that of the stack with no layer, for an unknown cause. So the zero of these shifts is unsure by about that much, and those from the blank were mostly more negative than the measured ones.", "threshold_shift_of_all_cells_V": {"mean": -1.103, "standard_error": 0.09, "cells": 126, "mean_from_the_stack_with_no_layer": -0.842}, "r2SCAN": {"vacuum_step_hafnia_less_silica_eV": -0.399, "slab_gap_eV": 3.924, "highest_filled_state_shares": {"O": 0.95, "Si": 0.0, "Hf": 0.01, "Gd": 0.03, "Cs": 0.01}, "lowest_empty_state_shares": {"O": 0.15, "Si": 0.0, "Hf": 0.85, "Gd": 0.0, "Cs": 0.0}, "threshold_shift_V": -0.966, "largest_force_left_eV_per_angstrom": 0.069, "dopants": {"Cs": {"effective_coordination_number": 5.71, "oxygen_bond_angstrom": 3.135, "share_of_its_oxygens_on_Si": 0.76, "share_of_its_oxygens_on_Hf": 0.24}, "Gd": {"effective_coordination_number": 4.99, "oxygen_bond_angstrom": 2.27, "share_of_its_oxygens_on_Si": 0.47, "share_of_its_oxygens_on_Hf": 0.53}}, "Si_O_Si_bridges": 44, "oxygens_on_one_Si": 8, "O_O_bonds": 0}, "structure_from_the_learned_potentials": {"cell_angstrom": [10.5, 10.5, 30.0], "elements": "O O O O O Si Si O Si Si Si Si O O O O O O Si O O O Si O Si Si O Si Si O O O O O O Si O O O O Si O O O O Si Si Si O O O Si Si Si O O O O O O O Si O O O Si O O Si Si O O Hf O O O Hf Hf O O O O Hf O O Hf O O Hf O Hf O O O Hf O O O O O Hf Hf O O O O O O O Hf O O O O O O O Hf Hf Hf Hf O O O O O Hf O O Hf Hf O O Hf Hf O O Hf Hf O Hf Hf O O O Gd Cs Gd O O Gd O O O O Gd Cs Cs O Cs", "tags": "0001110111010010110000111011001110100011000101001010110000100111100011111221121121211121112222111222211222222112111211222111222222121121121112211111111111111111", "positions_angstrom": [[0.65, 7.372, 8.689], [7.923, 1.244, 8.918], [8.606, 9.774, 5.905], [0.941, 5.496, 13.657], [5.842, 4.439, 12.67], [7.547, 7.158, 10.057], [7.054, 9.508, 6.348], [6.802, 8.498, 10.594], [8.085, 2.833, 9.323], [6.214, 4.71, 11.123], [3.577, 5.791, 7.28], [3.73, 9.937, 14.177], [9.646, 9.429, 8.213], [1.666, 3.479, 5.353], [9.099, 7.516, 10.198], [0.365, 2.667, 7.451], [9.296, 2.637, 10.403], [3.743, 7.454, 10.511], [6.63, 6.561, 7.083], [2.725, 1.775, 6.975], [2.504, 6.864, 6.681], [7.392, 6.573, 8.528], [5.0, 5.018, 14.036], [0.594, 1.057, 11.328], [7.733, 0.757, 13.77], [6.426, 0.661, 8.655], [5.948, 0.377, 10.189], [9.471, 1.319, 11.382], [10.016, 9.482, 6.645], [9.395, 3.806, 5.58], [6.87, 3.474, 10.243], [2.755, 9.918, 10.961], [6.87, 10.292, 12.691], [0.58, 0.2, 6.462], [6.792, 1.892, 14.322], [1.262, 1.297, 7.464], [8.175, 3.65, 7.893], [7.003, 2.709, 5.654], [8.62, 10.485, 10.888], [4.851, 5.07, 10.323], [0.353, 3.848, 6.304], [1.536, 0.612, 8.893], [5.041, 6.431, 7.372], [4.642, 3.779, 14.986], [3.737, 4.37, 6.534], [3.178, 8.476, 11.68], [5.783, 1.675, 5.963], [3.136, 2.977, 5.969], [8.954, 1.523, 12.891], [4.432, 2.27, 5.236], [3.747, 1.018, 13.941], [7.929, 3.869, 6.307], [3.434, 5.859, 10.21], [1.359, 10.481, 10.384], [6.676, 9.743, 7.921], [6.801, 7.912, 6.178], [5.627, 1.62, 7.598], [6.175, 0.134, 5.522], [5.796, 6.165, 14.834], [0.434, 5.36, 6.921], [0.163, 8.031, 6.228], [10.137, 8.393, 9.369], [0.438, 9.183, 10.481], [7.239, 5.958, 11.075], [4.153, 8.999, 12.856], [0.928, 6.899, 7.134], [2.892, 5.455, 8.712], [7.207, 5.324, 6.196], [7.05, 10.022, 11.124], [2.146, 5.963, 12.788], [2.359, 5.282, 11.269], [2.018, 7.589, 12.388], [10.132, 2.444, 19.133], [1.576, 0.047, 22.751], [10.32, 8.153, 24.761], [6.8, 6.091, 20.857], [6.877, 7.713, 19.259], [3.323, 1.464, 23.234], [1.501, 1.456, 19.225], [6.894, 1.151, 21.037], [6.824, 0.094, 24.706], [10.262, 1.188, 21.141], [10.321, 6.712, 23.238], [6.95, 8.206, 17.254], [1.74, 9.244, 18.985], [8.756, 5.239, 20.523], [5.071, 7.827, 22.947], [5.133, 8.804, 19.179], [1.571, 10.472, 20.656], [3.282, 8.137, 17.247], [5.072, 9.3, 24.336], [8.583, 5.299, 22.752], [3.322, 0.095, 24.707], [8.569, 7.825, 22.95], [3.471, 2.19, 19.16], [3.322, 1.26, 21.078], [8.173, 3.552, 19.56], [6.818, 8.153, 24.764], [5.072, 2.578, 22.944], [6.824, 5.343, 24.706], [5.072, 4.05, 24.335], [1.537, 5.384, 20.615], [10.393, 9.19, 20.675], [10.325, 5.344, 24.711], [3.322, 5.345, 24.709], [3.323, 8.155, 24.762], [8.583, 0.047, 22.752], [1.574, 5.297, 22.752], [10.324, 0.093, 24.709], [10.371, 8.087, 18.949], [0.055, 4.098, 20.257], [8.573, 2.576, 22.949], [3.293, 9.194, 20.887], [8.668, 0.976, 19.0], [1.481, 6.648, 19.052], [1.572, 7.825, 22.951], [3.315, 1.566, 17.253], [3.316, 7.857, 19.246], [3.321, 6.715, 23.236], [6.82, 6.714, 23.238], [1.573, 9.3, 24.337], [3.358, 6.453, 21.041], [5.326, 3.467, 19.368], [8.765, 6.521, 19.012], [5.077, 0.051, 22.751], [10.324, 2.903, 24.758], [8.573, 9.299, 24.336], [6.821, 2.904, 24.76], [1.575, 2.576, 22.947], [1.575, 4.049, 24.336], [8.609, 10.282, 20.694], [3.325, 2.903, 24.761], [8.479, 9.001, 19.076], [4.896, 5.139, 20.404], [6.822, 1.466, 23.236], [10.32, 6.477, 21.167], [6.795, 1.467, 17.212], [8.576, 4.049, 24.336], [5.112, 10.142, 20.72], [6.883, 9.021, 20.943], [6.804, 2.072, 19.09], [10.324, 1.462, 23.235], [5.074, 5.3, 22.75], [5.06, 0.924, 19.21], [2.31, 9.472, 14.816], [5.043, 1.724, 15.596], [9.93, 8.087, 13.666], [8.214, 10.102, 17.036], [10.296, 2.879, 17.344], [4.917, 9.73, 15.314], [5.173, 7.773, 16.164], [4.988, 6.354, 18.878], [10.358, 9.109, 17.21], [3.623, 5.722, 13.465], [8.394, 10.318, 14.895], [2.029, 9.989, 16.874], [1.936, 4.561, 16.237], [3.67, 2.35, 11.583], [2.981, 4.091, 19.949], [8.421, 4.135, 15.415]]}, "structure_after_r2SCAN": {"cell_angstrom": [10.5, 10.5, 30.0], "elements": "O O O O O Si Si O Si Si Si Si O O O O O O Si O O O Si O Si Si O Si Si O O O O O O Si O O O O Si O O O O Si Si Si O O O Si Si Si O O O O O O O Si O O O Si O O Si Si O O Hf O O O Hf Hf O O O O Hf O O Hf O O Hf O Hf O O O Hf O O O O O Hf Hf O O O O O O O Hf O O O O O O O Hf Hf Hf Hf O O O O O Hf O O Hf Hf O O Hf Hf O O Hf Hf O Hf Hf O O O Gd Cs Gd O O Gd O O O O Gd Cs Cs O Cs", "tags": "0001110111010010110000111011001110100011000101001010110000100111100011111221121121211121112222111222211222222112111211222111222222121121121112211111111111111111", "positions_angstrom": [[0.65, 7.372, 8.689], [7.923, 1.244, 8.918], [8.606, 9.774, 5.905], [1.006, 5.471, 13.638], [5.822, 4.362, 12.598], [7.549, 7.158, 10.059], [7.054, 9.508, 6.348], [6.824, 8.509, 10.59], [8.119, 2.826, 9.31], [6.229, 4.679, 11.079], [3.577, 5.791, 7.28], [3.872, 9.911, 14.09], [9.646, 9.429, 8.213], [1.666, 3.479, 5.353], [9.104, 7.507, 10.195], [0.365, 2.667, 7.451], [9.366, 2.629, 10.345], [3.799, 7.425, 10.454], [6.63, 6.561, 7.083], [2.725, 1.775, 6.975], [2.504, 6.864, 6.681], [7.392, 6.573, 8.528], [5.081, 4.986, 13.986], [0.65, 1.04, 11.318], [7.823, 0.782, 13.721], [6.426, 0.661, 8.655], [5.958, 0.377, 10.188], [9.531, 1.319, 11.338], [10.016, 9.482, 6.645], [9.395, 3.806, 5.58], [6.915, 3.45, 10.234], [2.805, 9.877, 10.907], [6.919, 10.333, 12.669], [0.58, 0.2, 6.462], [6.926, 1.948, 14.274], [1.262, 1.297, 7.464], [8.175, 3.65, 7.893], [7.003, 2.709, 5.654], [8.657, 10.491, 10.852], [4.89, 5.031, 10.236], [0.353, 3.848, 6.304], [1.536, 0.612, 8.893], [5.041, 6.431, 7.372], [4.693, 3.783, 14.963], [3.737, 4.37, 6.534], [3.259, 8.45, 11.632], [5.783, 1.675, 5.963], [3.136, 2.977, 5.969], [9.029, 1.554, 12.836], [4.432, 2.27, 5.236], [3.906, 0.989, 13.832], [7.929, 3.869, 6.307], [3.476, 5.831, 10.193], [1.4, 10.456, 10.375], [6.676, 9.743, 7.921], [6.801, 7.912, 6.178], [5.627, 1.62, 7.598], [6.175, 0.134, 5.522], [5.984, 6.106, 14.689], [0.434, 5.36, 6.921], [0.163, 8.031, 6.228], [10.14, 8.395, 9.376], [0.465, 9.169, 10.481], [7.225, 5.95, 11.06], [4.281, 8.968, 12.764], [0.928, 6.899, 7.134], [2.892, 5.455, 8.712], [7.207, 5.324, 6.196], [7.083, 10.034, 11.112], [2.226, 5.951, 12.791], [2.435, 5.254, 11.279], [2.107, 7.567, 12.36], [10.294, 2.242, 19.011], [1.748, -0.167, 22.585], [10.492, 7.938, 24.596], [6.977, 5.918, 20.701], [7.049, 7.54, 19.118], [3.495, 1.25, 23.069], [1.672, 1.254, 19.09], [7.06, 0.955, 20.902], [6.996, -0.12, 24.54], [10.428, 1.004, 20.983], [10.493, 6.498, 23.072], [7.13, 8.062, 17.129], [1.875, 9.049, 18.877], [8.935, 5.055, 20.36], [5.244, 7.613, 22.782], [5.303, 8.63, 19.014], [1.732, 10.284, 20.513], [3.399, 8.027, 17.121], [5.244, 9.086, 24.17], [8.755, 5.084, 22.586], [3.494, -0.12, 24.542], [8.741, 7.61, 22.784], [3.642, 2.052, 19.084], [3.475, 1.074, 20.946], [8.363, 3.358, 19.453], [6.99, 7.939, 24.598], [5.244, 2.364, 22.778], [6.996, 5.129, 24.541], [5.244, 3.835, 24.169], [1.707, 5.217, 20.46], [10.552, 9.012, 20.545], [10.497, 5.129, 24.546], [3.494, 5.131, 24.543], [3.495, 7.94, 24.596], [8.755, -0.167, 22.586], [1.747, 5.083, 22.586], [10.496, -0.122, 24.543], [10.535, 7.908, 18.829], [0.244, 3.954, 20.015], [8.745, 2.361, 22.783], [3.468, 9.023, 20.717], [8.81, 0.793, 18.89], [1.651, 6.478, 18.904], [1.744, 7.611, 22.785], [3.468, 1.532, 17.176], [3.474, 7.697, 19.1], [3.493, 6.5, 23.071], [6.992, 6.5, 23.072], [1.745, 9.085, 24.171], [3.518, 6.286, 20.891], [5.506, 3.304, 19.306], [8.939, 6.334, 18.859], [5.249, -0.163, 22.585], [10.496, 2.688, 24.593], [8.745, 9.084, 24.171], [6.993, 2.69, 24.595], [1.747, 2.361, 22.782], [1.747, 3.834, 24.17], [8.771, 10.082, 20.553], [3.497, 2.689, 24.595], [8.658, 8.802, 18.958], [5.063, 4.995, 20.266], [6.994, 1.251, 23.07], [10.492, 6.288, 21.007], [6.94, 1.363, 17.122], [8.748, 3.835, 24.17], [5.282, 9.958, 20.559], [7.041, 8.834, 20.782], [6.969, 1.923, 18.997], [10.496, 1.248, 23.069], [5.246, 5.086, 22.584], [5.221, 0.771, 19.087], [2.442, 9.45, 14.699], [5.165, 1.712, 15.556], [10.072, 8.1, 13.682], [8.369, 9.994, 16.936], [10.438, 2.569, 17.198], [5.048, 9.696, 15.23], [5.31, 7.692, 16.055], [5.144, 6.189, 18.734], [10.515, 8.944, 17.095], [3.702, 5.741, 13.474], [8.517, 10.309, 14.787], [2.14, 9.933, 16.799], [2.054, 4.464, 16.242], [3.632, 2.352, 11.529], [3.157, 3.947, 19.799], [8.777, 4.059, 15.114]]}, "run_times": ["melt and quench of 2 cells with the learned potential PET-MAD, 64 runs (160 atoms): 2,176 to 5,678 s each on 4 vCPUs (AMD EPYC, Intel Xeon).", "r²SCAN relaxation in VASP, 126 runs (160 atoms): 1,190 to 7,216 s each on 16 vCPUs (AMD EPYC, Intel Xeon).", "HSE06 single point in VASP, 4 runs (160 atoms): 1,273 to 1,780 s each on 16 vCPUs (AMD EPYC, Intel Xeon)."]}